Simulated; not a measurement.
{"formula": "Ca5Zn4In", "space_group": "P4/mmm", "property": "electric field gradients and quadrupole couplings", "method": {"name": "r²SCAN", "program": "dft", "known_error": "In our tests on 74 crystals, 83 quadrupole couplings of various elements lay typically 10% from the measured ones, and within 25% four times in five, though small ones can be far off."}, "notes": ["The gradients are for atoms at rest. Vzz is the tensor's principal value of largest size. A coupling is the size of eQVzz/h, for the isotope's tabulated quadrupole moment Q (Stone, IAEA, INDC(NDS)-0833, 2021). A site's number counts its element's sites in the structure's order.", "Spin–orbit coupling is left out, which can move the gradients at and beside In. In our tests it moved some heavy elements' by next to nothing, and Bi's in Bi₂Se₃ by over half."], "caution": "Some of these results are doubtful; see the notes after them.", "values": {"sites": {"Ca1": {"Vzz_1e21_V_per_m2": null}, "Ca2": {"Vzz_1e21_V_per_m2": null}, "Ca3": {"Vzz_1e21_V_per_m2": -0.04, "asymmetry": 0.0, "isotope": "43Ca", "quadrupole_coupling_size_MHz": 0.04, "highest_NQR_line_MHz": 0.008}, "Zn1": {"Vzz_1e21_V_per_m2": -0.09, "asymmetry": 0.0, "isotope": "67Zn", "quadrupole_coupling_size_MHz": 0.261, "highest_NQR_line_MHz": 0.078}, "Zn2": {"Vzz_1e21_V_per_m2": 1.18, "asymmetry": 0.0, "isotope": "67Zn", "quadrupole_coupling_size_MHz": 3.47, "highest_NQR_line_MHz": 1.04}, "In": {"Vzz_1e21_V_per_m2": -7.44, "asymmetry": 0.0, "Vzz_axis": "along c", "isotope": "115In", "quadrupole_coupling_size_MHz": 139, "highest_NQR_line_MHz": 23.1}}}, "structure": {"cell": {"a": 3.668, "c": 18.703}, "sites": [["Ca", "1a", 0, 0, 0], ["Ca", "2g", 0, 0, 0.1947], ["Ca", "2g", 0, 0, 0.3889], ["Zn", "2h", 0.5, 0.5, 0.0962], ["Zn", "2h", 0.5, 0.5, 0.2918], ["In", "1d", 0.5, 0.5, 0.5]], "relaxed_in": "r²SCAN", "starting_structure": "a calculated one from the Alexandria database"}, "ground_state": {"method": "r²SCAN", "program": "dft", "energy_above_hull_meV_per_atom": 46, "magnetic_order": "none"}, "notes_on_the_results": {"notes": ["In 10²¹ V/m², Vzz comes out as +0.13 (asymmetry 0.00) at Ca1 and −0.2 (asymmetry 0.00) at Ca2. That isn't given as a value, since it changes much with the k-points.", "At In, a coarser mesh of k-points changes the gradient by 6%.", "By Löwdin's projections, In's p orbital along the axis of Vzz holds 1.02 electrons, and the two across it 0.75 each on average. These counts move charge from anions to cations, so they compare only between sites with like neighbours, and to about 0.03 electron. In our tests such counts followed large changes of a gradient, but not always those of about 10%.", "At Ca3, Zn1 and Zn2, a coarser mesh of k-points may change the gradient by up to a quarter, or by 0.04 × 10²¹ V/m² where it is small."]}, "run_times": {"this_property": ["r²SCAN single point with electric field gradients, 2 runs (10 atoms): 10 s (864 k-points) and 15 s (1,452 k-points) on 16 vCPUs (AMD EPYC).", "r²SCAN single point (10 atoms, 392 k-points): 28 s on 4 vCPUs (AMD EPYC).", "Together these used 8.5 vCPU-minutes."]}}